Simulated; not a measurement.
{"formula": "Y2MnSe4", "space_group": "Fd-3m", "property": "magnetic ordering temperature, exchange couplings and magnons", "method": {"name": "r²SCAN+rVV10 fit to collinear orders' energies, with a classical Monte Carlo", "program": "The DFT code and UppASD 6.0.2", "known_error": "On insulators in our tests, it came within a quarter of the measured ordering temperature for 8 of 17, and was mostly too high."}, "notes": ["The couplings are from the energies of collinear orders, with the relaxed crystal held. 8 runs were made, in cells of up to 28 atoms. The k-meshes have 16 to 27 points.", "The Curie–Weiss temperature is much rougher than an ordering temperature, and can have the wrong sign where couplings compete.", "With the same couplings, quantum spins S would have mean-field and Curie–Weiss temperatures (S + 1)/S times as large as these classical ones.", "For Cr, Mn, Fe and Ni, r²SCAN's couplings are about 1.2 to 2.2 times too strong (judging by Alaei et al., arXiv:2504.15764). Classical spins order too low, which partly hides that in the temperature.", "The remaining notes are on the crystal's structure and ground state.", "Without a U, the gap in r²SCAN+rVV10 of a compound with moments on an open d shell can be several times too narrow.", "r²SCAN+rVV10 can choose the wrong magnetic order, or give one to a crystal that really has none."], "caution": "Some of these results are doubtful; see the notes after them.", "values": {"neel_temperature_K": null}, "structure": {"origin_choice": 2, "cell": {"a": 11.53}, "sites": [["Y", "16c", 0, 0, 0], ["Mn", "8b", 0.375, 0.375, 0.375], ["Se", "32e", 0.247, 0.247, 0.247]], "relaxed_in": "r²SCAN+rVV10", "starting_structure": "a calculated one, made by putting other elements into a structure from the Materials Project or the Crystallography Open Database and relaxing it with the learned potential PET-OMat"}, "ground_state": {"method": "r²SCAN+rVV10", "program": "dft", "energy_above_hull_meV_per_atom": 20, "magnetic_order": "antiferromagnetic"}, "notes_on_the_results": {"notes": ["The fit is too poor for any of the figures below to be given as a value. Such a misfit comes from couplings of more than two spins, from orbitals that are filled differently in different orders, or from longer couplings than could be fitted.", "They are fitted to E = −Σ J e·e over pairs of unit vectors, so a positive J favours parallel spins. There are 2 couplings, out to 8.2 Å, which take in those of longer bonds. Of the couplings, 1 is too small to tell from none, and taken as none. The fit misses the energies by 0.87 meV per spin, where those energies span 5.3 meV per spin. The spins are Mn 5.0 μB, by the orders' net moments.", "The chief couplings in meV, each with the first atom's number of such neighbours and how their spins lie: Mn–Mn −0.58 (12 at 8.15 Å, 67% opposed).", "All of one atom's couplings add up to: Mn +2.31 meV. In such a sum each counts as positive where it favours this order. In the model, parallel spins lie 4.6 meV per spin above this order, with the structure held.", "In the model this order is stable against every small turn, so no spiral, canting or other order lies lower.", "In a classical Monte Carlo (UppASD) it orders at 2.8 K, against 9.0 K in mean field. In two directions or three the order has next to no stiffness against a slow twist, since its couplings are weak there, or cancel. The Monte Carlo's figure then rests on what little holds the order together, and on the shape of the sample that was simulated, so it isn't given as a value. Whether and where the real crystal orders would also depend on quantum fluctuations and on the anisotropy, which is left out. The Curie–Weiss temperature is −27 K.", "Magnons, by UppASD's linear spin-wave theory without anisotropy: their band is 1.9 meV wide, and long waves travel at 1.6 km/s in the fastest direction. The long waves' speed in the slowest direction couldn't be settled. But the long waves depend too much on distant couplings for that to be given as a value."]}, "run_times": {"this_property": ["r²SCAN+rVV10 single point, 6 runs (28 atoms, spin-polarised): from 9 s (16 k-points) to 23 s (18 k-points) on 16 vCPUs (AMD EPYC), summing to 89 s.", "r²SCAN+rVV10 single point, 2 runs (14 atoms, 3×3×3 k-mesh, spin-polarised): 9 to 12 s each on 4 vCPUs (AMD EPYC).", "UppASD, classical Heisenberg Monte Carlo temperature scan with the model's ground state and spin waves (4 spins and 24 couplings per cell, supercells of some thousands of spins): 20 s on 16 vCPUs (AMD EPYC).", "Together these used 30 vCPU-minutes."]}}